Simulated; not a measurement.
{"formula": "Ag3VS4", "space_group": "P-43m", "property": "band gap", "method": {"name": "HSE06, without phonons or spin–orbit coupling, but for the values that name the coupling", "program": "dft", "known_error": "In our tests on nine compounds of Cu with an early transition metal, HSE06 was usually too wide, by 0.3 eV on average, and in two such oxides of Ag it was within 0.25."}, "structure": {"cell": {"a": 5.922}, "sites": [["Ag", "3c", 0, 0.5, 0.5], ["V", "1b", 0.5, 0.5, 0.5], ["S", "4e", 0.2817, 0.2817, 0.2817]], "relaxed_in": "r²SCAN+rVV10", "starting_structure": "a calculated one, made by putting other elements into a structure from the Materials Project or the Crystallography Open Database and relaxing it with the learned potential PET-OMat"}, "values": {"band_gap_eV": 1.76, "gap_type": "indirect", "valence_top_at": "R", "conduction_bottom_at": "X", "least_direct_gap_eV": 1.97, "least_direct_gap_at": "M", "band_gap_with_spin_orbit_eV": 1.71}, "ground_state": {"method": "r²SCAN+rVV10", "program": "dft", "energy_above_hull_meV_per_atom": 58, "band_gap_eV": 0.89, "magnetic_order": "none"}, "notes_on_the_results": {"notes": ["The gap with spin–orbit coupling is HSE06's, less the 0.05 eV that the coupling takes from the gap in r²SCAN on this structure.", "The remaining notes are on the crystal's structure and ground state.", "The crystal lies 58 meV per atom above another structure of this formula, one from our own calculations in space group Pmn2_1."]}, "run_times": {"this_property": ["HSE06 single point with band energies (8 atoms, 5×5×5 k-mesh, bands at 4 k-points): 19 s on 16 vCPUs (AMD EPYC).", "r²SCAN single point, 2 runs (8 atoms): 6 s (54 k-points) and 7 s (256 k-points) on 4 vCPUs (AMD EPYC).", "r²SCAN single point with band energies, 3 runs (8 atoms, 108 k-points): from 9 s (bands at 12 k-points) to 13 s (bands at 51 k-points) on 4 vCPUs (AMD EPYC), summing to 32 s.", "r²SCAN+SOC single point with band energies (8 atoms, 5×5×5 k-mesh, with a search for the band edges over many further k-points): 15 s on 16 vCPUs (AMD EPYC).", "Together these used 12 vCPU-minutes.", "Of these, the runs added for a study of the band edges with spin–orbit coupling (methods run: r²SCAN, r²SCAN+SOC) used 7.0 vCPU-minutes.", "A calculation may also rest on runs that weren't added for it."]}}